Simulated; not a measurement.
{"film": "amorphous In₂O₃", "defect": "an oxygen vacancy", "method": "Plane-wave PAW DFT in VASP 6.6.1, with the potentials In_d, Ga_d_GW, Zn, O and H, at 450 eV, in a periodic amorphous cell of about 72 metal atoms, made self-consistent at the one k-point (¼, ¼, ¼). Each run begins with a rough one in PBEsol, which in a charged cell gives a BRMIX warning, as it starts from neutral atoms. Every run is a single point at a structure that r²SCAN relaxed in our DFT code, in a cell that a learned potential had quenched. A defect's structure is a minimum from a search about one site. It needn't be the lowest there, nor its charge the stable one. The cell has one defect for about 100 O, and a uniform background cancels any charge. Its O are matched to the perfect film's by the least movement, which also names any vacant site, and a distance from the defect is from the nearest of that site and its H. r²SCAN and LAK are meta-GGAs, and HSE06 is a screened hybrid. A quadrupole coupling, as NMR sees it, is C_Q = eQV_zz/h, where V_zz is the largest principal value in size of the electric field gradient at the nucleus, with the atoms at rest and no spin. η is that tensor's asymmetry, from 0 to 1, and near 1 the sign of C_Q means little. Q is 2.85783 for ²H, −25.58 for ¹⁷O, 772 for ¹¹⁵In, 107 for ⁷¹Ga and 122 for ⁶⁷Zn, in mb (Pyykkö, Mol. Phys. 116, 1328, 2018), the last good to 8%. The cores are frozen, so their polarisation is left out. The atoms described are any H, any hydroxyl's O, the nearest metal to any H on metal and, where electrons are trapped, the nearby metal or pair of metals whose spheres gain most s electrons in r²SCAN. Beside an H, those must also match the metals that hold the electrons in our DFT code. If that leaves no O or no metal, the most changed one is added, which is that within 4 Å whose 1s level the defect moves most, up or down. In, Ga and Zn count as bonded to O within 2.65, 2.35 and 2.5 Å, and to H within 2.45, 2.2 and 2.25, and H to O within 1.3.", "film's_making": "The film is modelled by 7 cubic, periodic and stoichiometric cells of 180 atoms, with no surface and no hydrogen of their own. A learned potential cooled each from a melt, at 30 K/ps from 1,900 to 700 K, at no pressure. Most compositions were cooled more slowly, but those like this one then tend to crystallise. 5 more of this film's cells were dropped for beginning to crystallise. r²SCAN relaxed the cells to zero pressure, though a cube keeps a shear stress of about 1 GPa, and aged them: it put a vacancy (neutral, and +2) or a proton at each O, or a hydride beside each metal atom, relaxed, undid that and relaxed again, and kept any form that was over 0.04 eV lower with no O–O or metal–metal bond. A wider search can still find lower ones. A sputtered or ALD film isn't made so, and its structure may differ.", "known_errors": "Against PySCF's r²SCAN with all electrons in 11 small molecules, the gradients at In, Ga and Zn were on average 10 to 12% too small with the usual potentials, and 2 to 4% with semicore ones, which free the next s and p shells. With either they were about 4% too small at O, and 3% too large at H. In four cells of amorphous InGaZnO₄, semicore potentials raised In's by 10%, Ga's by 9% and Zn's by 4%. No value here is corrected for that. In five defects' cells with the usual potentials, a cutoff of 600 eV or four k-points moved an element's in r²SCAN by under 1% on average. No larger cell was tried, and no second code has repeated a film.", "lab_check": "Against seven measured couplings of Zn, Ga and O in crystalline oxides and hydroxides, r²SCAN's median miss was 20%, which misses our bar of 15%, LAK's 20% and HSE06's 18%. r²SCAN's were 20 to 26% too small at three Ga, 43% at the one Zn, and up to 17% too large at three O. With semicore potentials, which we tried afterwards, its median miss was 18%. We found none at In or H, or in a film.", "series": "Quadrupole couplings: oxygen vacancies in amorphous In₂O₃", "cell": {"name": "cell 2, site 110", "atoms_with_no_defect": "In72 O108", "side_Å": 13.55, "film's_density_g/cm³": 6.77}, "charge": "0", "metals_about_the_vacant_site_in_the_perfect_film": "In3", "atoms_within_4_Å_of_the_defect_or_described_below,_by_their_numbers_in_this_cell,_xyz_in_Å": "the vacant site: 0.00 0.00 0.00; In 15: -0.13 0.21 -1.49; In 51: 1.05 0.56 1.29; O 156: 0.34 2.34 -1.68; O 132: -2.86 -0.54 0.48; O 122: 1.57 -1.46 2.10; O 100: -2.09 0.84 -2.00; O 105: -1.33 -2.10 -1.73; In 54: -1.42 -2.67 0.32; O 177: -0.31 0.38 3.16; O 98: 0.65 2.78 1.51; O 163: 2.67 1.85 0.05; O 164: 0.55 -3.22 -0.05; O 77: -1.38 -2.14 2.26; In 34: -2.38 0.10 2.69; O 96: 0.89 0.19 -3.52; O 79: -2.54 2.07 1.70; In 48: -3.37 1.51 -0.26; In 60: -3.14 -1.05 -2.01; O 108: 2.53 1.14 2.86", "about_this_form": ["In r²SCAN this form's highest filled level lies 0.3 to 0.7 eV under the conduction edge. "], "nuclei": [{"nucleus": "¹⁷O of atom 96", "is": "the most changed O within 4 Å", "neighbours_(and_how_many_O_each_metal_has)": "In at 2.17 Å (5 O), In at 2.22 Å (5 O), In at 2.28 Å (4 O), In at 2.32 Å (6 O)", "from_the_defect_Å": 3.64, "in_the_perfect_film": "In at 2.10 Å (5 O), In at 2.20 Å (6 O), In at 2.24 Å (6 O), In at 2.27 Å (5 O)", "moved_from_there_Å": 0.19, "in_the_perfect_film_in_r²SCAN": {"C_Q_MHz": 1.56, "η": 0.85}, "C_Q_MHz": {"r²SCAN": -1.33, "LAK": -1.19, "HSE06": -1.47}, "η": {"r²SCAN": 0.81, "LAK": 0.92, "HSE06": 0.72}}, {"nucleus": "¹¹⁵In of atom 15", "is": "a metal with a share of the trapped electrons", "neighbours": "O at 2.13, 2.19, 2.28 and 2.61 Å; nearest metal In at 3.04 Å", "from_the_defect_Å": 1.51, "in_the_perfect_film": "O at 2.05, 2.07, 2.10, 2.15 and 2.30 Å; nearest metal In at 3.14 Å", "moved_from_there_Å": 0.55, "s_electrons_gained_in_r²SCAN": 0.14, "in_the_perfect_film_in_r²SCAN": {"C_Q_MHz": -119, "η": 0.5}, "C_Q_MHz": {"r²SCAN": -233, "LAK": -249, "HSE06": -250}, "η": {"r²SCAN": 0.43, "LAK": 0.38, "HSE06": 0.42}}, {"nucleus": "¹¹⁵In of atom 51", "is": "a metal with a share of the trapped electrons", "neighbours": "O at 2.24, 2.24, 2.26, 2.32 and 2.41 Å; nearest metal In at 3.04 Å", "from_the_defect_Å": 1.75, "in_the_perfect_film": "O at 2.03, 2.15, 2.21, 2.26, 2.28 and 2.32 Å; nearest metal In at 3.20 Å", "moved_from_there_Å": 0.27, "s_electrons_gained_in_r²SCAN": 0.08, "in_the_perfect_film_in_r²SCAN": {"C_Q_MHz": -260, "η": 0.7}, "C_Q_MHz": {"r²SCAN": 189, "LAK": 195, "HSE06": 201}, "η": {"r²SCAN": 0.64, "LAK": 0.72, "HSE06": 0.65}}], "other_atoms_within_4_Å": {"columns": "the atom (and its neighbours), its distance from the defect in Å, C_Q in MHz in the perfect film in r²SCAN, the same here in r²SCAN, LAK and HSE06, and η here in r²SCAN", "rows": ["O 156 (In4) 2.90 -2.62 2.84 2.70 2.89 0.66", "O 132 (In5) 2.95 1.78 -1.12 -1.06 -1.17 0.20", "O 122 (In4) 3.00 -2.58 -2.71 -2.52 -2.80 0.32", "O 100 (In4) 3.02 -2.84 -2.58 -2.37 -2.72 0.87", "O 105 (In4) 3.03 1.09 1.94 1.81 2.20 0.59", "In 54 (5 O) 3.04 268 -294 -292 -312 0.18", "O 177 (In4) 3.19 1.00 1.16 1.11 1.19 0.86", "O 98 (In4) 3.22 -2.22 -1.86 -1.79 -1.94 0.76", "O 163 (In4) 3.25 2.50 2.40 2.26 -2.54 0.96", "O 164 (In3) 3.27 5.42 4.91 4.45 5.22 0.58", "O 77 (In4) 3.40 2.00 -3.84 -3.61 -4.01 0.66", "In 34 (7 O) 3.59 123 -116 -115 -122 0.54", "O 79 (In4) 3.69 -3.12 3.16 2.94 3.37 0.96", "In 48 (6 O) 3.70 122 106 106 109 0.50", "In 60 (6 O) 3.88 -98 116 115 120 0.58", "O 108 (In4) 3.99 -2.92 -3.11 -2.87 -3.28 0.50"]}, "run_times": ["r²SCAN ground state, with core levels and field gradients, in VASP, 2 runs (179 to 180 atoms): 587 to 718 s each on 16 vCPUs (AMD EPYC).", "LAK ground state, with core levels and field gradients, in VASP (179 atoms): 538 s on 16 vCPUs (Intel Xeon).", "HSE06 ground state, with core levels and field gradients, in VASP (179 atoms): 2,901 s on 16 vCPUs (AMD EPYC)."]}